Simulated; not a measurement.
{"formula": "MgTiPt2Sb2", "space_group": "I-42d", "property": "Mössbauer parameters", "of": {"nucleus": "121Sb"}, "method": {"name": "r²SCAN", "program": "dft", "known_error": "In our tests its isomer shifts missed 16 measured ones by 0.5 mm/s on average, and its quadrupole couplings missed 83 measured ones of various elements, three of them Sb's, by 10% in the median."}, "notes": ["The parameters are for atoms at rest. Velocities are for the γ ray of 37.13 keV. The coupling is eQVzz, for the ground level's tabulated quadrupole moment Q of −543 mb (Stone, IAEA, INDC(NDS)-0833, 2021).", "The isomer shift is against InSb, from the density at the nucleus by a straight line that is fitted to the measured shifts of 16 sites. In our tests that line put InSb itself at +0.47 mm/s, and not at zero. How well it ranks similar crystals hasn't been tested.", "Spin–orbit coupling is left out, which can move the gradients at and beside Pt and Sb. In our tests it moved some heavy elements' by next to nothing, and Bi's in Bi₂Se₃ by over half."], "caution": "The crystal's structure or ground state is in some doubt; see the notes after the results.", "values": {"sites": {"Sb": {"isomer_shift_mm_per_s": 2.06, "quadrupole_coupling_mm_per_s": 1.72, "Vzz_1e21_V_per_m2": -3.92, "asymmetry": 0.63, "Vzz_axis": "at right angles to c"}}}, "structure": {"cell": {"a": 6.231, "c": 12.527}, "sites": [["Mg", "4a", 0, 0, 0], ["Ti", "4b", 0, 0, 0.5], ["Pt", "8d", 0.2706, 0.25, 0.125], ["Sb", "8c", 0, 0, 0.2441]], "relaxed_in": "r²SCAN", "starting_structure": "a calculated one from the Open Quantum Materials Database"}, "ground_state": {"method": "r²SCAN", "program": "dft", "energy_above_hull_meV_per_atom": 0, "magnetic_order": "none"}, "notes_on_the_results": {"notes": ["By Löwdin's projections, Sb's valence shell holds 1.66 s and 3.90 p electrons, of which the p orbital along the axis of Vzz holds 1.30 electrons, and the two across it 1.30 each on average. These counts move charge from anions to cations, so they compare only between sites with like neighbours, and to about 0.03 electron. In our tests an imbalance of under 0.2 electron followed the gradient poorly. In a few test crystals an s electron was worth about −19 mm/s of shift, and a p electron +1.", "The remaining notes are on the crystal's structure and ground state.", "Without spin–orbit coupling, a narrow gap in r²SCAN of a compound of Sb, Te, Hg or Tl can be too wide as well as too narrow."]}, "run_times": {"this_property": ["r²SCAN single point with electric field gradients (12 atoms, 147 k-points): 20 s on 4 vCPUs (AMD EPYC).", "r²SCAN single point (12 atoms, 147 k-points): 33 s on 4 vCPUs (AMD EPYC).", "Together these used 3.5 vCPU-minutes."]}}